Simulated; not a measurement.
{"series": "S on Ge's site in different crystals, at a charge of +1, as a scatterer of heat", "what_changes": "the host, in order of its own conductivity", "about": "These values are gathered from the members' own records, and the series may have further members that aren't given here. A pair of members is compared in the methods that have both. The methods disagree on it if two put it in opposite orders, each by more than any stated margin, and it's otherwise too close to tell if one is within that margin. Signs are counted likewise. A percentage is null where the mean size is within the margin. Agreement between methods doesn't show that they're right.", "quantities": [{"quantity": "the thermal resistivity that 1e20 defects per cm³ add at 300 K, in m K/kW", "methods_and_checks": ["Each value is from VASP's force constants in that method, our T-matrix for one defect, and phono3py's Boltzmann equation, with our own sum over the three lowest branches. HSE06 and PBEsol take part of their force constants from r²SCAN, so the three aren't independent. Scattering by free carriers is left out, and for dopants that give them the measured added resistivity is typically four times r²SCAN's. For other impurities r²SCAN's is typically off by a factor of 1.6, either way. Both missed our pass mark of 1.5. Defects nearly always lower the conductivity, so the tally of signs says little here."], "members": [{"member": "Ge", "note": "It's rough in HSE06 and PBEsol, for a reason that its own record gives.", "r²SCAN": 14.1, "HSE06": 13.5, "PBEsol": 11.6}, {"member": "ordered SiGe", "note": "It's rough in r²SCAN, for a reason that its own record gives.", "r²SCAN": 12.2}]}, {"quantity": "the fall in the conductivity, as a mean over directions, at 300 K with 1e20 defects per cm³, in per cent", "methods_and_checks": ["Each value is from VASP's force constants in that method, our T-matrix for one defect, and phono3py's Boltzmann equation, with our own sum over the three lowest branches. HSE06 and PBEsol take part of their force constants from r²SCAN, so the three aren't independent. Scattering by free carriers is left out, and for dopants that give them the measured added resistivity is typically four times r²SCAN's. For other impurities r²SCAN's is typically off by a factor of 1.6, either way. Both missed our pass mark of 1.5. Defects nearly always lower the conductivity, so the tally of signs says little here."], "members": [{"member": "Ge", "note": "It's rough in HSE06 and PBEsol, for a reason that its own record gives.", "r²SCAN": 44.9, "HSE06": 46.3, "PBEsol": 35.9}, {"member": "ordered SiGe", "note": "It's rough in r²SCAN, for a reason that its own record gives.", "r²SCAN": 61.0}]}, {"quantity": "the guest's mean stiffness against being moved alone, as a change in per cent from that of the atom that it replaces", "methods_and_checks": ["Each value is from VASP's force constants in that method, our T-matrix for one defect, and phono3py's Boltzmann equation, with our own sum over the three lowest branches. HSE06 and PBEsol take part of their force constants from r²SCAN, so the three aren't independent. Scattering by free carriers is left out, and for dopants that give them the measured added resistivity is typically four times r²SCAN's. For other impurities r²SCAN's is typically off by a factor of 1.6, either way. Both missed our pass mark of 1.5."], "members": [{"member": "Ge", "note": "It's rough in HSE06 and PBEsol, for a reason that its own record gives.", "r²SCAN": -67.0, "HSE06": -64.0, "PBEsol": -60.0}, {"member": "ordered SiGe", "note": "It's rough in r²SCAN, for a reason that its own record gives.", "r²SCAN": -51.0}]}]}